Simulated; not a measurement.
{"formula": "BaPdIO6", "space_group": "C2", "property": "band gap", "method": {"name": "HSE06, without phonons or spin–orbit coupling", "program": "dft", "known_error": "In our one test on a magnet of a 4d or 5d metal HSE06's gap was about 2 eV wider than the measured one, and in 44 magnetic insulators of 3d metals it missed by 0.7 eV on average."}, "notes": ["Whether the gap is direct is judged in the zone of the magnetic cell, which is twice as large as the crystal's primitive cell and folds its bands.", "Spin–orbit coupling, which is left out, may change this gap.", "The remaining notes are on the crystal's structure and ground state.", "r²SCAN can choose the wrong magnetic order, or give one to a crystal that really has none."], "values": {"band_gap_eV": 2.36, "gap_type": "indirect", "least_direct_gap_eV": 2.46, "band_gap_with_spin_orbit_eV": null, "sizes_of_the_largest_moments_within_atomic_spheres_μB": {"Pd": 0.57, "O": 0.12}}, "structure": {"cell": {"a": 5.409, "b": 9.101, "c": 5.732, "beta": 91.08}, "sites": [["Ba", "2a", 0, 0, 0], ["Pd", "2b", 0, 0.6725, 0.5], ["I", "2b", 0, 0.3394, 0.5], ["O", "4c", 0.1222, 0.4999, 0.6874], ["O", "4c", 0.1534, 0.2084, 0.7046], ["O", "4c", 0.2042, 0.8294, 0.677]], "relaxed_in": "r²SCAN", "starting_structure": "a calculated one from the Alexandria database"}, "ground_state": {"method": "r²SCAN", "program": "dft", "energy_above_hull_meV_per_atom": 20, "band_gap_eV": 0.98, "band_gap_with_spin_orbit_eV": 0.97, "magnetic_order": "antiferromagnetic"}, "notes_on_the_results": {"notes": ["HSE06 with spin–orbit coupling isn't set up here for magnets. The change that the coupling makes in r²SCAN would leave a gap of 2.34 eV, but what it does to this partly filled shell there needn't hold in HSE06."]}, "run_times": {"this_property": ["HSE06 single point with band energies (18 atoms, 36 k-points, bands at 9 k-points, spin-polarised): 2.1 min on 16 vCPUs (Intel Xeon)."]}}